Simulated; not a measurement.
{"formula": "CsLiS", "space_group": "P4/nmm", "property": "relaxed structure and formation energy", "method": {"name": "r²SCAN+rVV10", "program": "dft"}, "notes": ["A learned potential took the relaxation's first steps, and DFT finished it. No distortion of lower symmetry was looked for, except any that an order of spins or orbitals brings, so the crystal may be unstable against one.", "The hull is built from a list of measured and predicted phases of these elements, in the same method. Most of those were relaxed by a learned potential and then loosely by DFT, which in a few left the potential's cell as it was.", "The formation energy is relative to bcc Cs, bcc Li and orthorhombic S₈.", "Our list of phases has no other structure of this formula, so none was compared.", "The gap in r²SCAN+rVV10 is typically 20 to 30% too narrow, by our tests."], "structure": {"origin_choice": 2, "cell": {"a": 4.44, "c": 7.721}, "sites": [["Cs", "2c", 0.25, 0.25, 0.3438], ["Li", "2a", 0.75, 0.25, 0], ["S", "2c", 0.25, 0.25, 0.8389]], "relaxed_in": "r²SCAN+rVV10", "before_relaxation": {"source": "a calculated one from the Alexandria database", "space_group": "P4/nmm", "origin_choice": 2, "cell": {"a": 4.485, "c": 8.072}, "sites": [["Cs", "2c", 0.25, 0.25, 0.3302], ["Li", "2a", 0.75, 0.25, 0], ["S", "2c", 0.25, 0.25, 0.8436]]}}, "values": {"formation_energy_eV_per_atom": -1.419, "energy_above_hull_meV_per_atom": 0, "cohesive_energy_eV_per_atom": 3.24, "band_gap_eV": 2.78, "gap_is_direct": true, "least_direct_gap_eV": 2.78, "density_g_per_cm3": 3.75, "volume_Å3_per_atom": 25.37, "magnetic_order": "none", "dimensions_of_bonding": 3, "is_polar": false, "nearest_neighbours_Å": {"Li–S": 2.54, "Cs–S": 3.44}, "neighbours": {"Cs": "6 S (4 at 3.44, 1 at 3.82 and 1 at 3.90 Å) and 4 Li at 3.46 Å", "Li": "4 S at 2.54 Å [LiS₄ tetrahedron, angles 104 to 121°]", "S": "4 Li at 2.54 Å and 6 Cs (4 at 3.44, 1 at 3.82 and 1 at 3.90 Å)"}, "shortest_distances_of_other_pairs_Å": {"Li–Li": 3.14, "Cs–Cs": 3.96}, "lowest_mixture_of_other_formulas": [{"formula": "Cs2S", "space_group": "Pnma", "share_of_atoms": 0.5, "formation_energy_eV_per_atom": -1.279, "structure_is_from": "the Materials Project"}, {"formula": "Li2S", "space_group": "Fm-3m", "share_of_atoms": 0.5, "formation_energy_eV_per_atom": -1.511, "structure_is_from": "the Materials Project"}], "energy_above_that_mixture_meV_per_atom": -24}, "notes_on_the_results": {"notes": ["Through its 4 S, Li shares edges with 4 Li, and corners with 4 Li (Li–S–Li 121°). That count leaves out Cs.", "The relaxed crystal is itself among the listed phases, one built by analogy with a form of CsNaS.", "No moments survive from a start with parallel spins.", "The band gap is direct, at Z."], "on_the_method": {"known_error": "On compounds with a large volume per atom in our tests, it missed measured formation enthalpies by 0.06 eV per atom and volumes by 1.7% on average. Its competing phases and elements may have used any of our builds. Put on one zero, their energies agreed within 0.13 meV per atom in nine of ten, but about one magnetic run in fifty ended in another state."}}, "run_times": {"relaxation_and_ground_state": ["The learned potential PET-MAD, first guess at the structure, which DFT may not use (6 atoms): 12 s on 4 vCPUs (AMD EPYC).", "r²SCAN+rVV10 single point, 2 runs (6 atoms): 9 s (75 k-points, spin-polarised) and 12 s (294 k-points) on 4 vCPUs (Intel Xeon).", "r²SCAN+rVV10 relaxation (6 atoms, 75 k-points, 5 steps): 6 s on 4 vCPUs (Intel Xeon).", "r²SCAN+rVV10 single point with band energies, 3 runs (6 atoms, 75 k-points): from 7 s (bands at 5 k-points) to 13 s (bands at 64 k-points) on 4 vCPUs (Intel Xeon), summing to 28 s.", "Together these used 4.5 vCPU-minutes."]}}